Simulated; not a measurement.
{"formula": "LaCrGe3", "space_group": "P6_3/mmc", "property": "magnetic ground state among collinear orders", "method": {"name": "r²SCAN", "program": "dft", "known_error": "On metals of V to Ni other than oxides and halides in our tests, it told rightly whether a magnet has a net moment or is an antiferromagnet in 82 of 96, made strong magnets' net moments 14% too large on average, and gave moments to 13 of 22 that have no magnetic order."}, "notes": ["The moments are spins alone, and a site's is that within a sphere whose radius is about 0.4 of its atom's shortest bond.", "r²SCAN puts the magnetic metals Cr, Fe and Co too low in energy beside many of their compounds, so one that has been made can seem unstable, most of all where that element is among its competing phases.", "r²SCAN can give a metal moments that are too large, or that the real one lacks, and can choose the wrong order."], "caution": "Some of these results are doubtful; see the notes after them.", "values": {"magnetic_order": "antiferromagnetic", "kind_of_order_is_decided_in_this_method": true, "net_moment_μB_per_formula_unit": 0.0, "site_moments_μB": {"La": [0.07, -0.07, 0.0], "Cr": [2.79, -2.79], "Ge": [0.08, -0.08, 0.0]}, "list_of_orders": [{"order": "the ground state's order (spins opposed in half of the Cr–Cr pairs at 2.94 Å and none at 6.18 Å)", "energy_meV_per_magnetic_atom": -56}, {"order": "parallel spins", "energy_meV_per_magnetic_atom": 0}, {"order": "spins opposed in half of the Cr–Cr pairs at 2.94 Å and 2/3 at 6.18 Å", "energy_meV_per_magnetic_atom": 14.6}, {"order": "spins opposed in all of the Cr–Cr pairs at 2.94 Å and none at 6.18 Å", "energy_meV_per_magnetic_atom": 30}]}, "measured": ["The measured magnetic order is ferromagnetic, at 5 K, by neutron diffraction, on a powder (Bosch-Santos et al., arXiv:2109.07366, 2021).", "The measured net moment is about 1.25 μB per formula unit, along c, at 2 K, from magnetisation extrapolated to zero field, on a single crystal (Lin et al., arXiv:1305.7258, 2013).", "The measured ordered moment of its Cr atoms is 1.22 μB, by neutron diffraction (quoted by Rana et al., arXiv:1906.00249, 2019).", "A real order can be non-collinear, or repeat over a longer distance than any of the few arrangements that are calculated.", "A measured moment includes the orbital part, which a calculation without spin–orbit coupling leaves out.", "An ordered moment that is measured by neutrons includes the orbital part, and in an antiferromagnet is lowered by zero-point fluctuations of the spins, while a calculated one is the spin within a sphere.", "Measured: saturation moment per atom 0.25 μB (hexagonal)."], "structure": {"cell": {"a": 6.199, "c": 5.958}, "sites": [["La", "2c", "1/3", "2/3", 0.25], ["Cr", "2a", 0, 0, 0], ["Ge", "6h", 0.8044, 0.6088, 0.25]], "relaxed_in": "r²SCAN", "starting_structure": "a measured one from the Crystallography Open Database"}, "ground_state": {"method": "r²SCAN", "program": "dft", "energy_above_hull_meV_per_atom": 4}, "notes_on_the_results": {"notes": ["By their coarse meshes of k-points, the list's energies can be several meV off.", "Spins are opposed in half of the Cr–Cr pairs at 2.98 Å. The spins form (001) layers 3.0 Å apart, two up and two down.", "This is the lowest state found from seven collinear starts. The list's distances and energies, per Cr, are from rougher runs with fewer k-points, on the structure relaxed from parallel spins. With the two compared states relaxed and with the full k-points, this state lies 58 meV per Cr below parallel spins. The list leaves out further states, from +64 up.", "In its magnetic order, a distortion shifts atoms by up to 0.01 Å, which is averaged out in the structure that is given."]}}